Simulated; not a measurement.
{"formula": "Dy2O3", "space_group": "Ia-3", "property": "phonon spectrum", "method": {"name": "harmonic phonons by finite displacements in r²SCAN", "program": "Our DFT code for the forces and phonopy 4.13 for the interpolation, with our own scripts for the force constants and sums", "known_error": "In our tests of r²SCAN on insulators without moments, the highest optical frequency at Γ, without any longitudinal shift, was typically 1.3% from the measured one (91 crystals) and the entropy at 298 K 1.2% (62), with nine in ten within about 6 and 4%, but one soft polar mode was 30% too low."}, "notes": ["The force constants are from frozen waves at 3 distinct wavevectors, on a superlattice that is at least 18 Å across.", "The LO–TO splitting is from Born charges and ε∞ found by perturbation theory in our DFT code with r²SCAN.", "The optical frequencies at Γ are without the shift of the longitudinal modes.", "The sums over the modes are given whether or not the crystal survives to each temperature, and leave out anharmonicity and thermal expansion.", "The sums also lack the part of the 4f electrons that are held in the core.", "An instability between the calculated wavevectors could be missed, as could a weak one to a uniform strain.", "The Debye temperature is that of a Debye spectrum with the same mean frequency, and can lie far from the usual one, which rests on the sound waves.", "The dispersion's lines are in the reciprocal axes of the conventional cell, and run from Γ up to the wave that doubles the primitive cell. A point with * is interpolated, which is least sure for the lowest branches, and can make a real mode imaginary. At ζ = 0 the longitudinal modes have their shift for that direction. Only the lowest and the highest modes are listed, and … stands for the rest.", "Our tests of these vibrations against measurement had no crystal with a partly filled 4f shell in the core.", "The remaining notes are on the crystal's structure and ground state.", "Dy is calculated as trivalent, with its 4f electrons held in the core, so their moment and levels are left out. Its PAW file is pslibrary's, regenerated with an added f projector that was set by agreement with VASP.", "The gap in r²SCAN is usually too narrow, but the 4f levels that are left out, above all Pr's and Tb's, can really lie inside a wide gap, and make the real one narrower still."], "caution": "The crystal's structure or ground state is in some doubt; see the notes after the results.", "structure": {"cell": {"a": 10.598}, "sites": [["Dy", "8a", 0, 0, 0], ["Dy", "24d", 0.2825, 0, 0.25], ["O", "48e", 0.0986, 0.141, 0.6295]], "relaxed_in": "r²SCAN", "starting_structure": "a calculated one from the Materials Project"}, "values": {"has_imaginary_modes": false, "highest_frequency_cm-1": 608, "optical_frequencies_at_gamma_cm-1": [82, 89, 89, 89, 97, 97, 98, 98, 98, 103, 103, 103, 116, 116, 116, 120, 127, 127, 127, 134, 134, 134, 138, 138, 138, 147, 147, 147, 148, 148, 176, 179, 179, 179, 183, 183, 184, 184, 184, 185, 185, 185, 223, 223, 223, 281, 281, 281, 305, 311, 311, 311, 316, 316, 316, 323, 323, 323, 326, 326, 326, 333, 333, 351, 351, 351, 352, 352, 354, 354, 354, 360, 360, 360, 366, 384, 384, 384, 390, 390, 392, 392, 399, 399, 399, 409, 409, 409, 424, 437, 437, 437, 444, 458, 458, 458, 472, 472, 472, 485, 485, 485, 511, 533, 533, 533, 558, 558, 558, 572, 578, 578, 587, 587, 596, 596, 596], "highest_longitudinal_frequency_at_gamma_cm-1": 607, "frequencies_at_zone_boundary_cm-1": {"N": [54, 54, 67, 67, 80, 80, 93, 93, 94, 94, 100, 100, 105, 105, 108, 108, 118, 118, 120, 120, 122, 122, 125, 125, 130, 130, 133, 133, 143, 143, 148, 148, 162, 162, 172, 172, 177, 177, 191, 191, 196, 196, 203, 203, 205, 205, 210, 210, 283, 283, 294, 294, 301, 301, 304, 304, 309, 309, 320, 320, 324, 324, 328, 328, 337, 337, 347, 347, 350, 350, 359, 359, 363, 363, 376, 376, 379, 379, 380, 380, 391, 391, 392, 392, 399, 399, 407, 407, 411, 411, 413, 413, 440, 440, 457, 457, 466, 466, 469, 469, 480, 480, 481, 481, 522, 522, 535, 535, 553, 553, 566, 566, 576, 576, 581, 581, 597, 597, 604, 604], "H": [77, 77, 77, 77, 77, 85, 85, 85, 86, 92, 94, 94, 95, 95, 95, 107, 107, 108, 108, 108, 130, 130, 130, 136, 141, 141, 141, 149, 149, 149, 153, 153, 153, 159, 174, 174, 174, 179, 179, 179, 192, 192, 196, 196, 206, 212, 212, 212, 272, 279, 279, 288, 288, 288, 300, 300, 300, 316, 316, 316, 321, 321, 333, 333, 333, 338, 338, 345, 345, 345, 369, 369, 369, 370, 375, 375, 376, 376, 376, 386, 398, 398, 398, 400, 400, 400, 408, 408, 408, 419, 419, 419, 424, 430, 457, 457, 468, 468, 468, 478, 478, 478, 483, 483, 519, 519, 519, 562, 564, 564, 564, 570, 570, 570, 580, 580, 580, 608, 608, 608]}, "dispersion_cm-1": {"(ζ, 0, 0)": {"ζ = 0": [0, 0, 0, 82, 89, 89, 89, 97, 97, 98, 98, 98, 103, 103, 103, 116, 116, 116, 120, 127, 127, 127, 134, 134, 134, 138, 138, 138, 147, 147, 147, "…", 572, 578, 578, 587, 587, 596, 596, 596, 607], "ζ = 1/2*": [46, 46, 79, 81, 83, 87, 87, 87, 93, 94, 97, 98, 99, 102, 105, "…", 586, 590, 601, 605, 607], "ζ = 1": [77, 77, 77, 77, 77, 85, 85, 85, 86, 92, 94, 94, 95, 95, 95, 107, 107, 107, 107, 107, 130, 130, 130, 136, 141, 141, 141, 149, 149, 149, 153, 153, 153, 159, "…", 562, 564, 564, 564, 570, 570, 570, 580, 580, 580, 608, 608, 608]}, "(ζ, ζ, 0)": {"ζ = 0": [0, 0, 0, 82, 89, 89, 89, 97, 97, 98, 98, 98, 103, 103, 103, 116, 116, 116, 120, 127, 127, 127, 134, 134, 134, 138, 138, 138, 147, 147, 147, "…", 572, 578, 578, 587, 587, 596, 596, 596, 607], "ζ = 1/4*": [29, 33, 58, 75, 83, 85, 89, 93, 95, 97, 101, 102, 106, 107, 107, "…", 585, 596, 598, 601, 606], "ζ = 1/2": [54, 54, 67, 67, 80, 80, 93, 93, 94, 94, 100, 100, 105, 105, 108, 108, 118, 118, 120, 120, 122, 122, 125, 125, 131, 131, 133, 133, 143, 143, "…", 566, 566, 576, 576, 581, 581, 597, 597, 604, 604]}, "(ζ, ζ, ζ)": {"ζ = 0": [0, 0, 0, 82, 89, 89, 89, 97, 97, 98, 98, 98, 103, 103, 103, 116, 116, 116, 120, 127, 127, 127, 134, 134, 134, 138, 138, 138, 147, 147, 147, "…", 572, 578, 578, 587, 587, 596, 596, 596, 607], "ζ = 1/2*": [64, 64, 64, 64, 67, 67, 67, 67, 105, 105, 105, 105, 114, 114, 114, 114, 118, 118, 118, 118, 127, 127, 127, 127, 139, 139, 139, 139, 146, 146, 146, 146, 149, 149, 149, 149, 190, 190, 190, 190, 199, 199, 199, 199, 208, 208, 208, 208, 296, 296, 296, 296, 299, 299, 299, 299, 320, 320, 320, 320, "…", 481, 481, 481, 481, 528, 528, 528, 528, 560, 560, 560, 560, 578, 578, 578, 578, 600, 600, 600, 600], "ζ = 1": [77, 77, 77, 77, 77, 85, 85, 85, 86, 92, 94, 94, 95, 95, 95, 107, 107, 107, 107, 107, 130, 130, 130, 136, 141, 141, 141, 149, 149, 149, 153, 153, 153, 159, "…", 562, 564, 564, 564, 570, 570, 570, 580, 580, 580, 608, 608, 608]}}, "density_of_states": {"bin_width_cm-1": 40, "percent_of_modes": [0, 4, 12, 12, 8, 4, 1, 9, 10, 12, 7, 7, 3, 4, 6, 2]}, "mean_frequency_cm-1": 306, "mean_frequency_by_element_cm-1": {"Dy": 147, "O": 411}, "debye_temperature_of_the_mean_frequency_K": 587, "widest_gap_cm-1": 49, "branch_groups": [{"branches": 48, "range_cm-1": [0, 223], "kinetic_energy_percent": {"Dy": 96}}, {"branches": 56, "range_cm-1": [272, 485], "kinetic_energy_percent": {"O": 97}}, {"branches": 16, "range_cm-1": [511, 608], "kinetic_energy_percent": {"O": 97}}], "zero_point_energy_meV_per_atom": 56.9, "vibrational_free_energy_meV_per_atom": {"50 K": 57, "100 K": 55, "200 K": 44, "298 K": 25, "600 K": -71, "1000 K": -255}, "vibrational_entropy_J_per_K_mol_atoms": {"50 K": 1.7, "100 K": 5.9, "200 K": 14.8, "298 K": 22.2, "600 K": 37.8, "1000 K": 50.1}, "isochoric_heat_capacity_J_per_K_mol_atoms": {"50 K": 3.7, "100 K": 9.0, "200 K": 16.7, "298 K": 20.3, "600 K": 23.6, "1000 K": 24.4}, "isochoric_specific_heat_at_298_K_J_per_g_K": 0.272, "mean_on_site_force_constant_N_per_m": {"Dy": 256, "O": 170}, "rms_displacement_along_one_axis_at_298_K_Å": {"Dy": 0.062, "O": 0.074}, "rms_displacement_along_one_axis_at_0_K_Å": {"Dy": 0.029, "O": 0.054}}, "measured": ["The measured heat capacity is 23.26 J/(K·mol of atoms), at 298 K (quoted by the CRC Handbook of Chemistry and Physics, 2000).", "The measured standard entropy is 29.96 J/(K·mol of atoms), at 298 K, from low-temperature heat capacities (quoted by Zhang, thesis, 2016).", "The measured highest Raman-active phonon that isn't an LO mode is 589 cm⁻¹, by Raman scattering (quoted by Abrashev et al., Journal of Applied Physics, 2014).", "A measured heat capacity is at constant pressure, and so tends to lie above one at constant volume. It also includes any share of the spins and of the conduction electrons.", "A measured entropy includes any share of the spins and of the conduction electrons, and what expansion adds, which a value at a fixed volume leaves out.", "A measured frequency includes anharmonicity, which a harmonic one leaves out, and a mode that the measurement doesn't see can lie higher.", "Measured: Debye temperature 377.9 K (Mn2O3 type, polycrystal, 298 K, from elastic constants).", "Measured: heat capacity 116.3 J/(mol K) (298 K).", "Measured: heat capacity 116.27 J/(mol K), or 23.254 J/(K·mol of atoms) (298 K).", "Measured: heat capacity 111.8 J/(mol K), or 22.35 J/(K·mol of atoms) (300 K).", "Measured: standard entropy 149.8 J/(mol K) (cubic, 298 K).", "Measured: standard entropy 149.8 J/(mol K) (298.15 K, evaluated compilation)."], "ground_state": {"method": "r²SCAN", "program": "our DFT code", "energy_above_hull_meV_per_atom": 0, "magnetic_order_without_4f_moments": "none"}, "notes_on_the_results": {"notes": ["The zone's boundary is listed only where a wave doubles the cell. The softest mode there has 90% of its kinetic energy on Dy, and moves the atoms mostly across the wavevector. Dy moves furthest.", "The remaining notes are on the crystal's structure and ground state.", "Only estimates put some other structures of this formula higher, so one may still be lower. They rest partly on a stored DFT result in VASP's r²SCAN+rVV10, shifted by a fit to the scale of our DFT code's r²SCAN, and partly on a structure that a learned potential relaxed, and DFT didn't."]}, "run_times": {"this_property": ["Our DFT code, r²SCAN single point (40 atoms, 32 k-points): 23 s on 4 vCPUs (AMD EPYC).", "Our DFT code, r²SCAN single point, 48 runs: from 18 s (40 atoms, 32 k-points) to 55 s (80 atoms, 16 k-points) on 16 vCPUs (AMD EPYC), summing to 32 min.", "Our DFT code, r²SCAN DFPT permittivity and Born charges with their ground state (40 atoms, 3×3×3 k-mesh): 87 s on 16 vCPUs (AMD EPYC).", "phonopy, phonon spectrum and thermal properties from given force constants (40 atoms): 6 s on 4 vCPUs (AMD EPYC).", "phonopy, phonon density of states from given force constants (40 atoms): 3 s on 4 vCPUs (AMD EPYC).", "phonopy, phonon dispersion from given force constants (40 atoms): 2 s on 4 vCPUs (AMD EPYC).", "Together these used 8.8 vCPU-hours."]}}